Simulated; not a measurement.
{"formula": "Y2Zn4GaAl3", "space_group": "P-4m2", "property": "orbital make-up of the electronic states", "method": {"name": "r²SCAN, with Löwdin's projections of the states", "program": "our DFT code", "known_error": "In our tests on 61 crystals, our DFT code and VASP agreed within 0.05 eV on a centre and 1 point on a share nine times in ten, but another choice of orbitals often changes a share by 10 to 60% of itself, and typically moves a centre by 0.1 eV, or by 0.3 for an early metal's d and 0.7 for a metal's p."}, "notes": ["Our DFT code projects the states on free atoms' orbitals, made orthogonal by Löwdin's method, and our own script averages over energy, so counts and shares are approximate.", "A shell's centre is the mean energy of the middle 80% of its filled states, over all its element's atoms, and its marks are the means around their 10% and 90% points. Its count includes its share of the bonds, so a formally empty shell has one too.", "In our tests against measurement (in arXiv:1505.05245 and arXiv:2007.11150), r²SCAN put the d states of Zn and Cd 1.6 to 3.2 eV too high.", "Energies are from the Fermi level, and states are counted down to −17 eV. A shell may have gaps between its marks, so its centre is a mean and needn't be a level. Weight in a distant band can pull a mark far out, and the centre too.", "Densities of states are of both spins, and are converged to about 5%, except beside narrow peaks and in dips. Those at the Fermi level are averaged over about 0.1 eV, so beside a steep edge they take in its tail.", "The rest of the states lies in shells that aren't named, such as most elements' outer s, or in no orbital, as between the atoms. Most metals' empty p shells aren't projected on, so their neighbours' counts and shares take in part of that weight.", "The d shell of Y is wide enough to take in part of the neighbours' states, so its weight in the filled states and at the Fermi level can be too high."], "values": {"filled_shells": {"Y 4d": {"electrons_per_atom": 2.4, "centre_eV": -2.21, "lower_mark_eV": -6.4, "upper_mark_eV": -0.4}, "Zn 3d": {"electrons_per_atom": 9.9, "centre_eV": -7.81, "lower_mark_eV": -8.1, "upper_mark_eV": -7.4}, "Ga 4s": {"electrons_per_atom": 1.2, "centre_eV": -6.91, "lower_mark_eV": -9.9, "upper_mark_eV": -2.7}, "Ga 4p": {"electrons_per_atom": 2.8, "centre_eV": -3.47, "lower_mark_eV": -7.7, "upper_mark_eV": -0.9}, "Al 3p": {"electrons_per_atom": 2.9, "centre_eV": -3.04, "lower_mark_eV": -7.5, "upper_mark_eV": -0.8}}, "states_at_the_fermi_level_per_eV_per_atom": 0.23, "mean_states_per_eV_per_atom_in_ranges_from_the_fermi_level": {"−1.5 to 0 eV": 0.39, "−0.3 to 0 eV": 0.27, "0 to 0.3 eV": 0.18, "0 to 1.5 eV": 0.27}, "shares_at_the_fermi_level_percent": {"Y 4d": 43, "Al 3p": 31, "Ga 4p": 8, "Zn 3d": 2, "Ga 4s": 1, "the rest": 16}, "states_at_the_fermi_level_per_eV_per_atom_of_its_element": {"Y 4d": 0.49, "Zn 3d": 0.01, "Ga 4s": 0.02, "Ga 4p": 0.17, "Al 3p": 0.23}}, "structure": {"cell": {"a": 4.102, "c": 10.803}, "sites": [["Y", "2g", 0, 0.5, 0.249], ["Zn", "1a", 0, 0, 0], ["Zn", "1b", 0.5, 0.5, 0], ["Zn", "2g", 0, 0.5, 0.6405], ["Ga", "1c", 0.5, 0.5, 0.5], ["Al", "1d", 0, 0, 0.5], ["Al", "2g", 0, 0.5, 0.8641]], "relaxed_in": "r²SCAN", "starting_structure": "a calculated one from the Alexandria database"}, "ground_state": {"method": "r²SCAN", "program": "our DFT code", "energy_above_hull_meV_per_atom": 47, "magnetic_order": "none"}, "notes_on_the_results": {"notes": ["Within 1.5 eV of the Fermi level the density of states, per eV and atom and averaged over about 0.1 eV, is highest (0.58) at +1.35 eV. Within 1.5 eV of the Fermi level it is lowest (0.15) at +0.95 eV."]}, "run_times": {"this_property": ["Our DFT code, r²SCAN single point with density of states (10 atoms, 324 k-points, 1,536-point k-mesh for the density of states): 24 s on 16 vCPUs (AMD EPYC)."]}}